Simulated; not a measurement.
{"formula": "BaIrGe3", "space_group": "I4mm", "property": "relaxed structure and formation energy", "method": {"name": "r²SCAN", "program": "dft", "known_error": "On alloys and other crystals with few anions or none in our tests, it missed measured formation enthalpies by 0.05 eV per atom and volumes by 1.5% on average."}, "notes": ["A learned potential took the relaxation's first steps, and DFT finished it. No distortion of lower symmetry was looked for, except any that an order of spins or orbitals brings, so the crystal may be unstable against one.", "The values with spin–orbit coupling rest on a further run, with no atom moved. All the others leave it out.", "The hull is built from a list of measured and predicted phases of these elements, in the same method. Most of those were relaxed by a learned potential and then loosely by DFT, which in a few left the potential's cell as it was.", "In our tests the cohesive energies of 22 transition metals missed by 0.4 eV per atom on average, and a compound carries its elements' errors in proportion.", "The states at the Fermi level are averaged over about 0.1 eV.", "A label such as Ge1 counts that element's sites, in the structure's order.", "The formation energy is relative to bcc Ba, fcc Ir and diamond Ge.", "Our list of phases has no other structure of this formula, so none was compared."], "structure": {"cell": {"a": 4.564, "c": 10.234}, "sites": [["Ba", "2a", 0, 0, 0], ["Ir", "2a", 0, 0, 0.3482], ["Ge", "2a", 0, 0, 0.5882], ["Ge", "4b", 0, 0.5, 0.2473]], "relaxed_in": "r²SCAN", "before_relaxation": {"source": "a calculated one from the Materials Project", "space_group": "I4mm", "cell": {"a": 4.575, "c": 10.249}, "sites": [["Ba", "2a", 0, 0, 0], ["Ir", "2a", 0, 0, 0.3485], ["Ge", "2a", 0, 0, 0.5887], ["Ge", "4b", 0, 0.5, 0.2476]]}}, "values": {"formation_energy_eV_per_atom": -0.562, "energy_above_hull_meV_per_atom": 0, "cohesive_energy_eV_per_atom": 4.72, "band_gap_eV": 0.0, "states_at_fermi_level_per_eV_per_atom": 0.34, "unenhanced_sommerfeld_coefficient_mJ_per_K2_per_mol_of_atoms": 0.79, "density_g_per_cm3": 8.53, "volume_Å3_per_atom": 21.32, "magnetic_order": "none", "formation_energy_with_spin_orbit_eV_per_atom": -0.556, "band_gap_with_spin_orbit_eV": 0.0, "states_at_fermi_level_with_spin_orbit_per_eV_per_atom": 0.36, "dimensions_of_bonding": 3, "is_polar": true, "nearest_neighbours_Å": {"Ir–Ge": 2.46, "Ba–Ge": 3.35}, "neighbours": {"Ba": "12 Ge (4 at 3.35, 4 at 3.41 and 4 at 3.45 Å) and 5 Ir (1 at 3.56 and 4 at 3.58 Å)", "Ir": "5 Ge (1 at 2.46 and 4 at 2.50 Å) and 5 Ba (1 at 3.56 and 4 at 3.58 Å)", "Ge1": "1 Ir at 2.46 Å, 4 Ge at 2.80 Å and 4 Ba at 3.35 Å", "Ge2": "2 Ir at 2.50 Å (131° apart), 2 Ge at 2.80 Å and 4 Ba (2 at 3.41 and 2 at 3.45 Å) [4 more Ge at 3.23 Å]"}, "lowest_mixture_of_other_formulas": [{"formula": "Ba2Ir4Ge5", "space_group": "Cmcm", "share_of_atoms": 0.55, "formation_energy_eV_per_atom": -0.64, "structure_is_from": "the Materials Project"}, {"formula": "BaGe2", "space_group": "Pnma", "share_of_atoms": 0.3, "formation_energy_eV_per_atom": -0.631, "structure_is_from": "the Materials Project"}, {"formula": "Ge", "share_of_atoms": 0.15}], "energy_above_that_mixture_meV_per_atom": -20}, "notes_on_the_results": {"notes": ["The relaxed crystal is itself among the listed phases, one from the Materials Project, and the Materials Project or the COD lists a sample in its space group.", "No lower state came from starting with parallel or opposed spins."]}, "run_times": {"relaxation_and_ground_state": ["r²SCAN single point, 7 runs: from 3 s (5 atoms, 288 k-points, light settings) to 48 s (10 atoms, 144 k-points, spin-polarised, light settings) on 4 vCPUs, summing to 2.3 min.", "r²SCAN single point (10 atoms, 144 k-points, spin-polarised, light settings): 40 s on 16 vCPUs (AMD EPYC).", "r²SCAN relaxation (5 atoms, 400 k-points, 4 steps): 42 s on 4 vCPUs (Intel Xeon).", "r²SCAN single point with band energies (5 atoms, 400 k-points, bands at 199 k-points): 14 s on 4 vCPUs (AMD EPYC).", "r²SCAN single point with density of states (5 atoms, 243 k-points, 1,944-point k-mesh for the density of states): 8 s on 4 vCPUs (AMD EPYC).", "r²SCAN+SOC single point with density of states (5 atoms, 243 k-points, 1,944-point k-mesh for the density of states): 38 s on 16 vCPUs (AMD EPYC).", "Together these used 34 vCPU-minutes."]}}